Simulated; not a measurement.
{"formula": "CoCuSn4", "space_group": "C2/c", "property": "relaxed structure and formation energy", "method": {"name": "r²SCAN", "program": "dft", "known_error": "On magnetic metals in our tests, it missed measured formation enthalpies by 0.08 eV per atom and volumes by 2% on average. Its competing phases and elements may have used any of our builds. Put on one zero, their energies agreed within 0.13 meV per atom in nine of ten, but about one magnetic run in fifty ended in another state."}, "notes": ["A learned potential took the relaxation's first steps, and DFT finished it. No distortion of lower symmetry was looked for, except any that an order of spins or orbitals brings, so the crystal may be unstable against one.", "The values with spin–orbit coupling rest on a further run, with no atom moved and the spins started along c. All the others leave it out.", "The hull is built from a list of measured and predicted phases of these elements, in the same method. Most of those were relaxed by a learned potential and then loosely by DFT, which in a few left the potential's cell as it was.", "In our tests the cohesive energies of 22 transition metals missed by 0.4 eV per atom on average, and a compound carries its elements' errors in proportion.", "The states at the Fermi level are averaged over about 0.1 eV.", "A label such as Sn1 counts that element's sites, in the structure's order.", "The formation energy is relative to ferromagnetic fcc Co (lower in r²SCAN than its usual form), fcc Cu and grey Sn.", "r²SCAN puts the magnetic metals Cr, Fe and Co too low in energy beside many of their compounds, so one that has been made can seem unstable, most of all where that element is among its competing phases. In our tests, the formation energies of CoSb, Co₂P, Zr₂Co, HfCo₂, FeGe, FeSi and Cr₃Si lay about 0.1 to 0.2 eV per atom above measured ones, but those of Pt's alloys with Cr or Fe (CrPt₃, FePt, FePt₃ and Fe₃Pt) lay about as far below. r²SCAN puts grey tin, the reference for Sn, about 0.1 eV per atom too far below white tin, the metal (against the real difference in Mehl et al., arXiv:2010.07168). So a metal's formation energy can be about 0.1 eV too high for each Sn atom, as our fit to measured intermetallics also finds, with a wide scatter. That changes its energy above the hull only where elemental Sn is a competing phase.", "r²SCAN can give a metal moments that are too large, or that the real one lacks, and can choose the wrong order."], "caution": "Some of these results are doubtful; see the notes after them.", "structure": {"cell": {"a": 8.533, "b": 14.033, "c": 5.481, "beta": 128.63}, "sites": [["Co", "4e", 0, 0.0204, 0.25], ["Cu", "4e", 0, 0.6916, 0.25], ["Sn", "8f", 0.1426, 0.1589, 0.1224], ["Sn", "8f", 0.1923, 0.4372, 0.1887]], "relaxed_in": "r²SCAN", "before_relaxation": {"source": "a calculated one from the Alexandria database", "space_group": "C2/c", "cell": {"a": 8.576, "b": 14.198, "c": 5.482, "beta": 128.18}, "sites": [["Co", "4e", 0, 0.0193, 0.25], ["Cu", "4e", 0, 0.6922, 0.25], ["Sn", "8f", 0.1432, 0.1597, 0.1271], ["Sn", "8f", 0.1907, 0.4363, 0.1914]]}}, "values": {"formation_energy_eV_per_atom": 0.137, "energy_above_hull_meV_per_atom": 137, "cohesive_energy_eV_per_atom": 3.47, "band_gap_eV": 0.0, "states_at_fermi_level_per_eV_per_atom": 0.37, "unenhanced_sommerfeld_coefficient_mJ_per_K2_per_mol_of_atoms": 0.88, "density_g_per_cm3": 7.74, "volume_Å3_per_atom": 21.36, "magnetic_order": "antiferromagnetic", "kind_of_order_is_decided_in_this_method": false, "net_moment_μB_per_formula_unit": 0.0, "formation_energy_with_spin_orbit_eV_per_atom": 0.14, "band_gap_with_spin_orbit_eV": 0.0, "states_at_fermi_level_with_spin_orbit_per_eV_per_atom": 0.37, "dimensions_of_bonding": 3, "is_polar": false, "nearest_neighbours_Å": {"Co–Sn": 2.57, "Cu–Sn": 2.61}, "neighbours": {"Co": "8 Sn at 2.57 to 2.98 Å and 2 Co at 2.80 Å", "Cu": "6 Sn (2 at 2.61, 2 at 2.64 and 2 at 2.71 Å) [octahedron, angles 72 to 104°]", "Sn1": "2 Co at 2.61 and 2.98 Å, 2 Cu at 2.64 and 2.71 Å and 5 Sn at 3.12 to 3.38 Å", "Sn2": "2 Co at 2.57 and 2.70 Å, 1 Cu at 2.61 Å and 7 Sn at 3.11 to 3.38 Å"}, "shortest_distances_of_other_pairs_Å": {"Cu–Cu": 3.72}, "lowest_mixture_of_other_formulas": [{"formula": "Sn", "share_of_atoms": 0.667}, {"formula": "Co", "share_of_atoms": 0.167}, {"formula": "Cu", "share_of_atoms": 0.167}], "energy_above_that_mixture_meV_per_atom": 137}, "notes_on_the_results": {"notes": ["Another structure of this formula, one from Alexandria in space group P4/mmm, lies 68 meV per atom below the crystal. That structure has a formation energy of 0.069 eV per atom and 20.5 Å³ per atom, and is listed with 6 atoms in its primitive cell. On its own mesh of k-points, that structure's gap is zero in r²SCAN.", "The magnetic order is undecided, since the lowest states are too close to rank with confidence."]}, "run_times": {"relaxation_and_ground_state": ["The learned potential PET-OMat, first guess at the structure, which DFT may not use (12 atoms): 9 s on 4 vCPUs (AMD EPYC).", "r²SCAN single point, 2 runs (12 atoms): 27 s (168 k-points, light settings) and 38 s (45 k-points, spin-polarised) on 4 vCPUs (Intel Xeon).", "r²SCAN single point, 11 runs (spin-polarised): from 5 s (12 atoms, 168 k-points, light settings) to 2.6 min (24 atoms, 120 k-points, light settings) on 16 vCPUs, summing to 10 min.", "r²SCAN relaxation, 2 runs (12 atoms, spin-polarised): 84 s (396 k-points, 4 steps) and 2.2 min (147 k-points, 6 steps) on 16 vCPUs (Intel Xeon).", "r²SCAN single point, 4 runs (spin-polarised, light settings): from 89 s (24 atoms, 84 k-points) to 5.3 min (12 atoms, 168 k-points) on 16 vCPUs, summing to 16 min.", "r²SCAN single point with band energies (24 atoms, 180 k-points, bands at 158 k-points, spin-polarised): 3.0 min on 16 vCPUs (Intel Xeon).", "r²SCAN single point with density of states (24 atoms, 36 k-points, 288-point k-mesh for the density of states, spin-polarised): 98 s on 16 vCPUs (Intel Xeon).", "r²SCAN+SOC single point with density of states (24 atoms, 36 k-points, 288-point k-mesh for the density of states): 5.9 min on 16 vCPUs (Intel Xeon).", "Together these used 11 vCPU-hours."]}}